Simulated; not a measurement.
{"formula": "Y3Mg2Al", "space_group": "P-3m1", "property": "relaxed structure and formation energy", "method": {"name": "r²SCAN", "program": "dft", "known_error": "On alloys and other crystals with few anions or none in our tests, it missed measured formation enthalpies by 0.05 eV per atom and volumes by 1.5% on average. Its competing phases and elements may have used any of our builds. Put on one zero, their energies agreed within 0.13 meV per atom in nine of ten, but about one magnetic run in fifty ended in another state."}, "notes": ["A learned potential took the relaxation's first steps, and DFT finished it. No distortion of lower symmetry was looked for, except any that an order of spins or orbitals brings, so the crystal may be unstable against one.", "The hull is built from a list of measured and predicted phases of these elements, in the same method. Most of those were relaxed by a learned potential and then loosely by DFT, which in a few left the potential's cell as it was.", "In our tests the cohesive energies of 22 transition metals missed by 0.4 eV per atom on average, and a compound carries its elements' errors in proportion.", "The states at the Fermi level are averaged over about 0.1 eV.", "A label such as Y1 counts that element's sites, in the structure's order.", "The formation energy is relative to hcp Y (ferromagnetic in r²SCAN, unlike the real metal; the moments lower that metal by about 40 meV per Y atom), hcp Mg and fcc Al.", "Our list of phases has no other structure of this formula, so none was compared."], "values": {"formation_energy_eV_per_atom": -0.241, "energy_above_hull_meV_per_atom": 9, "cohesive_energy_eV_per_atom": 3.47, "band_gap_eV": 0.0, "states_at_fermi_level_per_eV_per_atom": 0.83, "unenhanced_sommerfeld_coefficient_mJ_per_K2_per_mol_of_atoms": 1.96, "density_g_per_cm3": 3.65, "volume_Å3_per_atom": 25.99, "magnetic_order": "none", "dimensions_of_bonding": 3, "is_polar": false, "nearest_neighbours_Å": {"Y–Mg": 3.2, "Y–Al": 3.21}, "neighbours": {"Y1": "6 Mg at 3.20 Å, 2 Al at 3.24 Å and 6 Y at 3.77 Å", "Y2": "3 Al at 3.21 Å, 5 Mg (1 at 3.22, 1 at 3.26 and 3 at 3.28 Å) and 6 Y (3 at 3.66 and 3 at 3.77 Å)", "Mg": "8 Y at 3.20 to 3.28 Å and 3 Mg at 3.64 Å", "Al": "8 Y (6 at 3.21 and 2 at 3.24 Å) [cube]"}, "shortest_distances_of_other_pairs_Å": {"Mg–Al": 3.78}, "lowest_mixture_of_other_formulas": [{"formula": "Y2MgAl", "space_group": "Fm-3m", "share_of_atoms": 0.667, "formation_energy_eV_per_atom": -0.319, "structure_is_from": "the Materials Project"}, {"formula": "YMg", "space_group": "Pm-3m", "share_of_atoms": 0.333, "formation_energy_eV_per_atom": -0.112, "structure_is_from": "the Materials Project"}], "energy_above_that_mixture_meV_per_atom": 9}, "structure": {"cell": {"a": 5.274, "c": 6.473}, "sites": [["Y", "1a", 0, 0, 0], ["Y", "2d", "1/3", "2/3", 0.3427], ["Mg", "2d", "1/3", "2/3", 0.8458], ["Al", "1b", 0, 0, 0.5]], "relaxed_in": "r²SCAN", "before_relaxation": {"source": "a calculated one from the Alexandria database", "space_group": "P-3m1", "cell": {"a": 5.265, "c": 6.469}, "sites": [["Y", "1a", 0, 0, 0], ["Y", "2d", "1/3", "2/3", 0.3414], ["Mg", "2d", "1/3", "2/3", 0.8434], ["Al", "1b", 0, 0, 0.5]]}}, "notes_on_the_results": {"notes": ["The relaxed crystal is itself among the listed phases, one from Alexandria.", "No lower state came from starting with parallel or opposed spins."]}, "run_times": {"relaxation_and_ground_state": ["The learned potential PET-MAD, first guess at the structure, which DFT may not use (6 atoms): 11 s on 4 vCPUs (Intel Xeon).", "r²SCAN single point, 10 runs: from 7 s (6 atoms, 72 k-points, spin-polarised) to 32 s (6 atoms, 288 k-points, spin-polarised, light settings) on 4 vCPUs (Intel Xeon), summing to 2.8 min.", "r²SCAN single point (12 atoms, 144 k-points, spin-polarised, light settings): 9 s on 16 vCPUs (AMD EPYC).", "r²SCAN relaxation (6 atoms, 288 k-points, 5 steps): 24 s on 4 vCPUs (Intel Xeon).", "r²SCAN single point with band energies (6 atoms, 288 k-points, bands at 208 k-points): 19 s on 4 vCPUs (Intel Xeon).", "Together these used 17 vCPU-minutes."]}}